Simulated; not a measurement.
{"formula": "CuP3O8", "space_group": "C2/m", "property": "elastic stiffness", "method": {"name": "r²SCAN, from the stresses under small strains with the atoms relaxed, at 0 K", "program": "dft", "known_error": "In our tests of r²SCAN on semiconductors and insulators without moments, the bulk modulus was typically 6% from the measured one (167 crystals), and the shear modulus 4%, mostly too high (57)."}, "notes": ["The remaining notes are on the crystal's structure and ground state.", "r²SCAN binds monovalent Cu in oxides too weakly against divalent Cu and the metal, by about 0.1 eV for each Cu atom in our test against measurement. So it makes Cu₂O unstable against CuO and Cu, though the real one is stable.", "r²SCAN puts Cu's and Ag's filled d levels too high, so such a compound's gap is typically 0.8 to 1.5 eV too narrow, and can close."], "caution": "Some of these results are doubtful; see the notes after them.", "values": {"bulk_modulus_GPa": null, "shear_modulus_GPa": null, "young_modulus_GPa": null, "poisson_ratio": null, "elastically_stable": null, "elastic_constants_GPa": null, "density_g_per_cm3": 3.23}, "structure": {"cell": {"a": 7.655, "b": 4.846, "c": 8.036, "beta": 100.86}, "sites": [["Cu", "2a", 0, 0, 0], ["P", "2c", 0, 0, 0.5], ["P", "4i", 0.3156, 0, 0.3164], ["O", "4i", 0.2056, 0, 0.4593], ["O", "4i", 0.2182, 0, 0.1395], ["O", "8j", 0.0597, 0.2438, 0.6523]], "relaxed_in": "r²SCAN", "starting_structure": "a calculated one from the Open Quantum Materials Database"}, "ground_state": {"method": "r²SCAN", "program": "dft", "energy_above_hull_meV_per_atom": 77, "magnetic_order": "none"}, "notes_on_the_results": {"notes": ["A strain of about 1% moves atoms by up to 0.23 Å, too far for the stresses to be taken as linear in it, so there are no reliable elastic constants. The crystal is very soft along that motion, or unstable. Atoms of the site O3, counting that element's sites in the structure's order, move furthest, one of them roughly along [1−11], under the strain ε₂ = −1%, ε₄ = +1.5%, ε₆ = −0.1% (x along a and y in the plane of a and b).", "A linear fit to the stresses all the same gives, in GPa, C₁₁ = 161, C₁₂ = 96.0, C₁₃ = 51.4, C₂₂ = 217, C₂₃ = 22.6, C₃₃ = 89.6, C₄₄ = 5.5, C₅₅ = 81.2, C₆₆ = −85.2, C₁₅ = 56.4, C₂₅ = 2.2, C₃₅ = 73.3, C₄₆ = 61.7 (atoms relaxed under strains of about 1%, x along a and y in the plane of a and b). By those the crystal would be mechanically unstable, but such a fit can't show that it is. These numbers may be far off, and don't count as results.", "The remaining notes are on the crystal's structure and ground state.", "The crystal's relaxation moved far from the starting structure."]}, "run_times": {"this_property": ["r²SCAN relaxation in a fixed cell for the elastic constants, 8 runs (12 atoms, 120 k-points): from 9 s (6 steps) to 24 s (8 steps) on 16 vCPUs (AMD EPYC), summing to 2.0 min."]}}